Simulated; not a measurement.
{"formula": "AgAuTe4", "space_group": "P2/c", "property": "a first look at the mean thermal expansion and, from orthorhombic up, each axis's", "method": {"name": "quasi-harmonic phonons in a learned potential, starting from the crystal as relaxed in r²SCAN+rVV10", "program": "the learned potential PET-OMAD", "settings": {"potential": "PET-OMAD"}, "run_in": "PET-OMAD", "by_quantity": ["bulk modulus: PET-OMAD, Reuss's bound at 300 K, on a structure that the potential relaxed and DFT didn't", "Grüneisen parameter: PET-OMAD, quasi-harmonic to first order, on a structure that the potential relaxed and DFT didn't, at 300 K", "heat capacity: PET-OMAD, quasi-harmonic to first order, at constant pressure, on a structure that the potential relaxed and DFT didn't, at 300 K", "linear thermal expansion: PET-OMAD, quasi-harmonic to first order, on a structure that the potential relaxed and DFT didn't, at 300 K; a mean over directions", "mean linear thermal expansion: PET-OMAD, quasi-harmonic to first order, on a structure that the potential relaxed and DFT didn't; a mean over directions"], "in_general": "The potential, not DFT, relaxes the crystal, whose phonons are calculated with it pulled and pushed. Grüneisen's relation gives the expansion, at the volume of 0 K. A potential's phonons can change erratically with strain. Which axis expands most is often wrong. The potential gives the forces and stresses. Our own scripts relax the crystal and take its compliance and force constants by finite differences, phonopy interpolates those, and the scripts sum over the modes.", "caveats": ["This first-order formula was chosen here over the full quasi-harmonic one because it matched measured expansions better, and this crystal may have been among those compared."]}, "structure": {"cell": {"a": 8.928, "b": 4.51, "c": 10.204, "beta": 124.06}, "sites": [["Ag", "2e", 0, 0.0196, 0.25], ["Au", "2b", 0.5, 0.5, 0], ["Te", "4g", 0.2036, 0.4686, 0.2046], ["Te", "4g", 0.3071, 0.0992, 0.0453]], "relaxed_in": "r²SCAN+rVV10", "starting_structure": "a measured one from the Crystallography Open Database"}, "values": {"mean_linear_thermal_expansion_at_300_K_by_a_learned_potential_in_10⁻⁶/K": 4.0, "mean_linear_thermal_expansion_from_300_to_1000_K_by_a_learned_potential_in_10⁻⁶/K": 4.0, "mean_Grüneisen_parameter_at_300_K_by_a_learned_potential": 0.24, "thermal_pressure_coefficient_at_300_K_by_a_learned_potential_in_MPa/K": 0.37, "Reuss_bulk_modulus_at_300_K_by_a_learned_potential_in_GPa": "32.1 (and 30.8 at 0 K without vibrations)", "heat_capacity_at_constant_pressure_at_300_K_by_a_learned_potential_in_J/(K·mol_of_atoms)": 24.5, "thermal_expansion_along_a_at_300_K_by_a_learned_potential_in_10⁻⁶/K": null, "thermal_expansion_along_b_at_300_K_by_a_learned_potential_in_10⁻⁶/K": null, "thermal_expansion_along_c_at_300_K_by_a_learned_potential_in_10⁻⁶/K": null}, "notes_on_the_results": {"notes": ["Thermal expansion, quasi-harmonic to first order, in the learned potential PET-OMAD, which learned PBEsol. The potential itself relaxed the crystal, to 26.42 Å³ per atom, and every value here is for that structure, which DFT didn't relax. The phonons are on a dense mesh, with the crystal pulled and pushed a little. This tool gives the axes only where the symmetry is clearly orthorhombic or higher. It leaves out electrons, spins, defects, melting and other changes of phase, and any anharmonicity beyond the modes' shift with strain.", "At 300 K the mean linear coefficient is 4.0 × 10⁻⁶/K. The mean coefficient is 4.0 at 100 K, 4.0 at 200 K, 4.0 at 400 K, 4.0 at 500 K, 4.0 at 700 K, 4.0 at 1000 K and 4.0 at 1300 K, and averages 4.0 from 300 to 1000 K. The modes and the stiffness are kept as at 0 K, so a real crystal's coefficient usually rises further when hot.", "At 300 K the coefficient is the mean Grüneisen parameter, 0.24, times the heat capacity, 1.54 J/(K cm³), over three times the bulk modulus, 30.9 GPa by Reuss's bound, all at the volume that zero-point motion gives at 0 K. The first two multiply to the thermal pressure coefficient, by which the pressure rises at fixed volume: 0.37 MPa/K.", "The lowest third of the modes, at 51 cm⁻¹ on average and with 57% of their kinetic energy on Te, have a Grüneisen parameter of 0.61, and add 3.4 × 10⁻⁶/K to the mean coefficient. For the middle third (93 cm⁻¹, 73% on Te) those are 0.44 and 2.4, and for the highest (141 cm⁻¹, 70% on Te) −0.35 and −1.9.", "Modes with a negative Grüneisen parameter, which stiffen as the crystal swells, take 5.6 × 10⁻⁶/K from the mean coefficient, which is 59% of what the rest adds. They lie at 99 cm⁻¹ on average, with 83% of their kinetic energy on Te.", "Zero-point motion changes the static crystal's volume by +0.03%, and warming to 300 K by a further +0.32%. That takes the bulk modulus from the static crystal's 30.8 GPa to 32.1. The heat capacity at 300 K is 24.4 J/(K·mol of atoms) at constant volume, and 24.5 at constant pressure."]}, "run_times": {"this_calculation": ["The learned potential PET-OMAD, relaxation (12 atoms): 12 s on 4 vCPUs (AMD EPYC).", "The learned potential PET-OMAD, relaxation, and quasi-harmonic phonons in supercells (12-atom unit cell): 65 s on 4 vCPUs (AMD EPYC).", "Together these used 5.1 vCPU-minutes."]}}